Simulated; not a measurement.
{"formula": "Ta2SiH", "space_group": "I4/mcm", "property": "electric field gradients and quadrupole couplings", "method": {"name": "r²SCAN", "program": "dft", "known_error": "In our tests on 74 crystals, 83 quadrupole couplings of various elements lay typically 10% from the measured ones, and within 25% four times in five, though small ones can be far off."}, "notes": ["The gradients are for atoms at rest. Vzz is the tensor's principal value of largest size. A coupling is the size of eQVzz/h, for the isotope's tabulated quadrupole moment Q (Stone, IAEA, INDC(NDS)-0833, 2021).", "Spin–orbit coupling is left out, which can move the gradients at and beside Ta. In our tests it moved some heavy elements' by next to nothing, and Bi's in Bi₂Se₃ by over half.", "Our tests had no ²H."], "caution": "Some of these results are doubtful; see the notes after them.", "structure": {"cell": {"a": 6.185, "c": 5.196}, "sites": [["Ta", "8h", 0.1672, 0.6672, 0], ["Si", "4a", 0, 0, 0.25], ["H", "4b", 0, 0.5, 0.25]], "relaxed_in": "r²SCAN", "starting_structure": "a guess, made by putting other elements into another crystal's structure, and relaxing or resizing it with learned potentials"}, "values": {"sites": {"Ta": {"Vzz_1e21_V_per_m2": -9.94, "asymmetry": 0.99, "isotope": "181Ta", "quadrupole_coupling_size_MHz": 762, "highest_NQR_line_MHz": 146}, "Si": {"Vzz_1e21_V_per_m2": 3.83, "asymmetry": 0.0}, "H": {"Vzz_1e21_V_per_m2": 0.09, "asymmetry": 0.0, "Vzz_axis": "along c", "isotope": "2H", "quadrupole_coupling_size_MHz": 0.0065, "highest_NQR_line_MHz": 0.0048}}}, "ground_state": {"method": "r²SCAN", "program": "dft", "energy_above_hull_meV_per_atom": 0, "magnetic_order": "none"}, "notes_on_the_results": {"notes": ["At Ta and Si, a coarser mesh of k-points may change the gradient by up to a quarter, or by 0.04 × 10²¹ V/m² where it is small.", "Where the asymmetry is near 1, Vzz's sign and axis say little."]}, "run_times": {"this_property": ["r²SCAN single point with electric field gradients (8 atoms, 16×16×16 k-mesh): 12 s on 16 vCPUs (Intel Xeon).", "r²SCAN single point with electric field gradients (8 atoms, 1,944 k-points): 7 s on 4 vCPUs (AMD EPYC).", "Together these used 3.7 vCPU-minutes."]}}